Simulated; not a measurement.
{"material": "A free film of antipolar orthorhombic (Pbca) HfO2 with (001) faces, 6 layers of cations thick, at its crystal's own lattice, bare, doped with 1 × (2 Y for Hf and 1 O vacancy) in the cell", "series": ["A free film of HfO2, 6 layers of cations thick, with 4 in each, at its crystal's own lattice, doped with 1 × (2 Y for Hf and 1 O vacancy) in the cell. What changes is the phase and its face.", "A free film of antipolar orthorhombic (Pbca) HfO2 with (001) faces, 6 layers of cations thick, at its crystal's own lattice, bare, doped with 1 × (a dopant's neutral group) in the cell. What changes is the dopant.", "A free film of a compound in the phase antipolar orthorhombic (Pbca) with (001) faces, 6 layers of cations thick, at its crystal's own lattice, bare, doped with 1 × (2 Y for the host's cation and 1 O vacancy) in the cell. What changes is the compound."], "method": "Plane-wave PAW DFT in VASP 6.6.1, with static nuclei and a 600 eV cutoff, on a neutral periodic film of Hf22Y2O47 with 14 Å of vacuum and a dipole correction. It was cut from the crystal's r²SCAN+rVV10 structure (indexed on a cell of 9.976, 5.215 and 5.042 Å at 90.0°, 90.0° and 90.0°), with a face of 5.215 × 9.976 Å at 90.0°. Energies are on a 2×1 k-mesh that is shifted off Γ. Levels are on a 2×2 one with Γ, which can miss a band's edge, and so are HSE06's energies, as differences from r²SCAN+rVV10's. One-shot HSE06 is HSE06's energy and levels on r²SCAN+rVV10's orbitals, without self-consistency. There is no vibrational energy, substrate or electrode. The cell has 24 cation sites, 4 in each layer, so the dopants aren't dilute. At each depth the learned potential PET-MAD, with an electrostatic term of ours, searched their sites and surroundings, from the undoped film's r²SCAN+rVV10 structure. Both faces are grooved, as each outer plane has only half of its cations, in ridges. The layers here are equal groups of cations in order of height, so the top one is the ridge and half of the plane under it, and the second has the rest of that plane and half of the next. The middle has that one's other half, so a dopant there can lie as near a face as one in the second layer. Depths count from halfway up the ridge. The dopants stay in the named layers of cations, or for an anion beside them, and anything that only balances their charge may lie about a layer further. The middle is only 2 layers under a face's, so it isn't the bulk. It is both central layers, which dopants may share, so the sign of the vacuum's step there can depend on which the search took. r²SCAN+rVV10 relaxed the lowest few, with every atom free and steps from PET-MAD, and the other functionals' values are single points on the lowest that keeps the phase, or failing that the lowest. For the solution energy the undoped film takes up 2 cations of bixbyite Y2O3 and gives off 2 cations of monoclinic HfO2. By our own mark, a doped film keeps its phase if the bonds of the half of its cations that lie furthest from the dopants are, as vectors, within 0.16 Å of the undoped film's on average.", "known_errors": ["r²SCAN+rVV10's segregation energies, against 4 estimated from annealed surfaces (Y in ZrO2 and Al2O3, Ca in MgO and Mg in Al2O3): 143% off on average (our mark is 50%), and 3 are too large in size; 4 of 4 have the right sign. This missed our marks. Their trends across dopants, and the solution energies, are unchecked.", "The crystals' ionisation energies in HSE06, one-shot or self-consistent, against 9 from photoemission on oxides and GaN: 7% off on average (our mark is 10%), and 3 are too large in size; the changes between them are 71% off (mark 50%), and 24 of 27 go the right way. This missed our marks.", "A search with twice the effort, from another seed, found a lower form, by over 0.05 eV a cell, in 3 of 35 of the dopants' depths that keep their phase. The largest gain was 1.05 eV a cell, or 70% of their mean solution energy.", "In PBEsol, Quantum ESPRESSO's energies for each area differ from VASP's by 1.1% on average, in 82 of our bare films.", "On average over the 348 of our bare HfO2 films that had both, one-shot HSE06 differs from self-consistent HSE06 by 0.3% in the energy for each area, +0.05 eV (+0.6%) in the ionisation energy and +0.13 eV (+2.5%) in the gap.", "Another code, our DFT code, with its own PAW files, puts the polar, antipolar and tetragonal crystals' r²SCAN+rVV10 energies over the monoclinic's within 2.1 meV per cation of VASP's, and within 3.5%.", "A dopant's own empty level may be further off. One-shot gaps are wider than self-consistent ones by 10% in TiO2, 32% in CeO2, and within 5% of them in our other compounds that had both.", "A doped film often has several nearly tied forms, and which is lowest can change the vacuum's step by 1 eV, or as much as its whole size."], "doubts": ["Some of these results are doubtful; see the notes after them."], "thickness_at_the_crystal's_density_nm": 1.51, "segregation_energy_eV_per_Y": {"about": "The film's energy with the dopants there, over that with them in its middle.", "in the top layer": {"r²SCAN+rVV10": -0.706, "r²SCAN": -0.641, "PBEsol": -0.571, "LDA": -0.571, "one-shot HSE06": -0.557, "methods_agree_on_the_sign": "yes"}, "in the second layer": {"r²SCAN+rVV10": -0.357, "r²SCAN": -0.36, "PBEsol": -0.328, "LDA": -0.288, "one-shot HSE06": -0.38, "methods_agree_on_the_sign": "yes"}}, "about_the_edges": "Against the vacuum beside each face. The film's own edges are its last filled and first empty levels, wherever in the film they lie.", "the_undoped_film's_own_edges_eV": {"r²SCAN+rVV10": {"top": {"ionisation_energy": 7.08, "electron_affinity": 3.06}, "bottom": {"ionisation_energy": 7.08, "electron_affinity": 3.06}, "gap": 4.03}, "one-shot HSE06": {"top": {"ionisation_energy": 7.84, "electron_affinity": 2.62}, "bottom": {"ionisation_energy": 7.84, "electron_affinity": 2.62}, "gap": 5.22}}, "about_the_sites": "Coordinations are Hoppe's effective ones, with their weighted bond lengths, and charges are Bader's. A vacancy's place is the undoped film's O site that is left over when the others are paired with the doped film's anions. Those often move so that two or more sites share the vacancy, and another of them, a few Å away, could then as well have been given.", "with_the_dopants": {"in the top layer": {"search": "PET-MAD relaxed 802 starts, of which 0 left the phase, and r²SCAN+rVV10 relaxed 3. Of PET-MAD's starts, 2 came from the forms that like dopants or hosts take. The others ended +0.01 and +0.06 eV from this one.", "r²SCAN+rVV10_change_in_the_bonds_far_from_them_A": 0.0, "that_change_in_each_layer_from_the_top_A": [0.4, 0.1, 0.03, 0.01, 0.0, 0.0], "solution_energy_eV_per_Y": {"r²SCAN+rVV10": -0.307, "r²SCAN": -0.257, "PBEsol": -0.258, "LDA": -0.341, "one-shot HSE06": -0.238, "methods_agree_on_the_sign": "yes"}, "change_from_the_undoped_film_in_the_top's_vacuum_over_the_bottom's_eV": {"r²SCAN+rVV10": -1.34, "r²SCAN": -1.35, "PBEsol": -1.26, "LDA": -1.27}, "the_film's_own_edges_eV": {"r²SCAN+rVV10": {"top": {"ionisation_energy": 5.74, "electron_affinity": 1.82}, "bottom": {"ionisation_energy": 7.08, "electron_affinity": 3.17}, "gap": 3.92}, "one-shot HSE06": {"top": {"ionisation_energy": 6.49, "electron_affinity": 1.65}, "bottom": {"ionisation_energy": 7.84, "electron_affinity": 2.99}, "gap": 4.84}}, "r²SCAN+rVV10_sites": [{"what": "Y", "depth_under_the_top_layer_A": -1.17, "coordination": 4.8, "bond_A": 2.192, "bader_charge_e": 2.16}, {"what": "Y", "depth_under_the_top_layer_A": -1.17, "distances_to_those_before_A": [3.36], "coordination": 4.8, "bond_A": 2.195, "bader_charge_e": 2.16}, {"what": "O vacancy", "depth_under_the_top_layer_A": -1.99, "distances_to_those_before_A": [2.18, 2.14]}]}, "in the second layer": {"search": "PET-MAD relaxed 957 starts, of which 0 left the phase, and r²SCAN+rVV10 relaxed 3. Of PET-MAD's starts, 4 came from the forms that like dopants or hosts take. The others ended +0.03 and +0.08 eV from this one.", "r²SCAN+rVV10_change_in_the_bonds_far_from_them_A": 0.04, "that_change_in_each_layer_from_the_top_A": [0.59, 0.45, 0.17, 0.04, 0.02, 0.01], "solution_energy_eV_per_Y": {"r²SCAN+rVV10": 0.042, "r²SCAN": 0.024, "PBEsol": -0.014, "LDA": -0.058, "one-shot HSE06": -0.061, "methods_agree_on_the_sign": "no"}, "change_from_the_undoped_film_in_the_top's_vacuum_over_the_bottom's_eV": {"r²SCAN+rVV10": -0.53, "r²SCAN": -0.53, "PBEsol": -0.47, "LDA": -0.47}, "the_film's_own_edges_eV": {"r²SCAN+rVV10": {"top": {"ionisation_energy": 6.56, "electron_affinity": 2.79}, "bottom": {"ionisation_energy": 7.09, "electron_affinity": 3.32}, "gap": 3.77}, "one-shot HSE06": {"top": {"ionisation_energy": 7.31, "electron_affinity": 2.38}, "bottom": {"ionisation_energy": 7.84, "electron_affinity": 2.91}, "gap": 4.93}}, "r²SCAN+rVV10_sites": [{"what": "Y", "depth_under_the_top_layer_A": 3.6, "coordination": 6.5, "bond_A": 2.273, "bader_charge_e": 2.24}, {"what": "Y", "depth_under_the_top_layer_A": 1.67, "distances_to_those_before_A": [3.4], "coordination": 5.7, "bond_A": 2.196, "bader_charge_e": 2.2}, {"what": "O vacancy", "depth_under_the_top_layer_A": -0.09, "distances_to_those_before_A": [4.07, 2.56]}]}, "in the middle": {"search": "PET-MAD relaxed 805 starts, of which 48 left the phase, and r²SCAN+rVV10 relaxed 3. Of PET-MAD's starts, 5 came from the forms that like dopants or hosts take. The others ended +0.00 and +0.32 eV from this one.", "r²SCAN+rVV10_change_in_the_bonds_far_from_them_A": 0.15, "that_change_in_each_layer_from_the_top_A": [0.03, 0.1, 0.23, 0.36, 0.31, 0.34], "solution_energy_eV_per_Y": {"r²SCAN+rVV10": 0.399, "r²SCAN": 0.384, "PBEsol": 0.313, "LDA": 0.23, "one-shot HSE06": 0.319, "methods_agree_on_the_sign": "yes"}, "change_from_the_undoped_film_in_the_top's_vacuum_over_the_bottom's_eV": {"r²SCAN+rVV10": 1.18, "r²SCAN": 1.18, "PBEsol": 1.08, "LDA": 1.07}, "the_film's_own_edges_eV": {"r²SCAN+rVV10": {"top": {"ionisation_energy": 7.08, "electron_affinity": 3.4}, "bottom": {"ionisation_energy": 5.89, "electron_affinity": 2.21}, "gap": 3.68}, "one-shot HSE06": {"top": {"ionisation_energy": 7.83, "electron_affinity": 3.02}, "bottom": {"ionisation_energy": 6.64, "electron_affinity": 1.84}, "gap": 4.81}}, "r²SCAN+rVV10_sites": [{"what": "Y", "depth_under_the_top_layer_A": 8.93, "coordination": 6.5, "bond_A": 2.266, "bader_charge_e": 2.25}, {"what": "Y", "depth_under_the_top_layer_A": 5.92, "distances_to_those_before_A": [4.02], "coordination": 7.1, "bond_A": 2.286, "bader_charge_e": 2.24}, {"what": "O vacancy", "depth_under_the_top_layer_A": 9.26, "distances_to_those_before_A": [2.14, 4.22]}]}}, "r²SCAN+rVV10_structure_with_the_dopants_in_the_top_layer": {"cell_A": [[5.215, 0.0, 0.0], [0.0, 9.976, 0.0], [0.0, 0.0, 30.7]], "fractional_positions": {"O": "0.2233 0.7489 0.7722; 0.7307 0.4833 0.6986; 0.2108 0.0135 0.6980; 0.7108 0.0173 0.6969; 0.2319 0.4802 0.6969; 0.7246 0.7511 0.6910; 0.2236 0.7455 0.6811; 0.1278 0.2109 0.6365; 0.6294 0.2872 0.6364; 0.7761 0.5240 0.6159; 0.2715 0.9732 0.6157; 0.2532 0.4780 0.6151; 0.7489 0.0213 0.6147; 0.8838 0.7885 0.5986; 0.3918 0.7073 0.5957; 0.3876 0.2080 0.5548; 0.8877 0.2901 0.5547; 0.7528 0.5229 0.5343; 0.2523 0.9759 0.5339; 0.2749 0.4762 0.5333; 0.7756 0.0220 0.5331; 0.1412 0.7109 0.5130; 0.6423 0.7884 0.5127; 0.6380 0.2900 0.4731; 0.1382 0.2093 0.4731; 0.7760 0.5235 0.4522; 0.2761 0.9760 0.4520; 0.2527 0.4768 0.4512; 0.7525 0.0226 0.4511; 0.3871 0.7092 0.4301; 0.8873 0.7902 0.4298; 0.3926 0.2050 0.3908; 0.8924 0.2945 0.3908; 0.7474 0.5254 0.3706; 0.2475 0.9740 0.3705; 0.2745 0.4765 0.3694; 0.7746 0.0228 0.3693; 0.1232 0.7079 0.3459; 0.6230 0.7914 0.3458; 0.2018 0.2442 0.3079; 0.7019 0.2550 0.3078; 0.7192 0.5132 0.2880; 0.2191 0.9859 0.2880; 0.2395 0.4973 0.2851; 0.7396 0.0019 0.2850; 0.3041 0.2040 0.2279; 0.8040 0.2951 0.2278", "Y": "0.4434 0.8714 0.7313; 0.0033 0.6259 0.7312", "Hf": "0.4850 0.5951 0.6605; 0.9652 0.9018 0.6605; 0.9727 0.3891 0.6550; 0.4687 0.1092 0.6547; 0.5470 0.3830 0.5753; 0.0466 0.1151 0.5753; 0.0523 0.6212 0.5743; 0.5484 0.8783 0.5738; 0.9790 0.3861 0.4937; 0.4790 0.1132 0.4935; 0.4798 0.6128 0.4919; 0.9798 0.8861 0.4914; 0.5496 0.3779 0.4117; 0.0497 0.1216 0.4116; 0.0475 0.6155 0.4099; 0.5472 0.8835 0.4098; 0.4721 0.6090 0.3288; 0.9722 0.8902 0.3287; 0.9744 0.4098 0.3260; 0.4745 0.0894 0.3260; 0.4875 0.3469 0.2590; 0.9875 0.1523 0.2590"}}, "notes_on_the_results": {"doubts": ["With the host's own atoms put back, the film with the dopants in the second layer relaxes in PET-MAD to 1.28 eV over the undoped film, so its values probably include a lasting rearrangement of the host.", "With the dopants in the second layer, the O vacancy has ended at or partly at the top face, so the values there include its own segregation.", "With the dopants in the middle, the bonds of a face's layer change by 0.34 Å, though the film passes our mark, so the values that count from it include that rearrangement."]}, "run_times": ["a crystal's r²SCAN+rVV10 relaxation in VASP, with steps from PET-MAD, 2 runs (12 to 24 atoms): 473 to 482 s each on 16 vCPUs (AMD EPYC).", "a search of the faces with the learned potential PET-MAD, 2 runs (72 atoms): 271 to 755 s each on 16 vCPUs (AMD EPYC, Intel Xeon).", "a film's r²SCAN+rVV10 relaxation in VASP, with steps from PET-MAD, 13 runs (71 to 72 atoms): 733 to 1,282 s each on 16 vCPUs (AMD EPYC, Intel Xeon).", "a search of the dopants' sites with the learned potential PET-MAD, 12 runs (71 atoms): 251 to 938 s each on 32 vCPUs (AMD EPYC, Intel Xeon).", "a search of the dopants' sites with the learned potential PET-MAD, 5 runs (71 atoms): 20 to 109 s each on 8 vCPUs (AMD EPYC, Intel Xeon).", "a film's single points in VASP, in r²SCAN+rVV10, r²SCAN, PBEsol and the LDA, with Bader's charges by critic2, 4 runs (71 to 72 atoms): 1,472 to 2,148 s each on 16 vCPUs (AMD EPYC).", "a film's one-shot HSE06 single point in VASP, after one in r²SCAN+rVV10, 4 runs (71 to 72 atoms): 1,151 to 1,944 s each on 32 vCPUs (AMD EPYC, Intel Xeon).", "a crystal's single points in VASP, in r²SCAN+rVV10, r²SCAN, PBEsol and the LDA, with Bader's charges by critic2 (24 atoms): 298 s on 8 vCPUs (AMD EPYC).", "a crystal's one-shot HSE06 single point in VASP, after one in r²SCAN+rVV10, 2 runs (24 to 40 atoms): 265 to 751 s each on 16 vCPUs (AMD EPYC, Intel Xeon).", "a crystal's r²SCAN+rVV10 relaxation in VASP, with steps from PET-MAD (40 atoms): 1,171 s on 32 vCPUs (AMD EPYC).", "a crystal's single points in VASP, in r²SCAN+rVV10, r²SCAN, PBEsol and the LDA, with Bader's charges by critic2 (40 atoms): 1,337 s on 32 vCPUs (AMD EPYC).", "a crystal's single points in VASP, in r²SCAN+rVV10, r²SCAN, PBEsol and the LDA, with Bader's charges by critic2 (12 atoms): 176 s on 16 vCPUs (AMD EPYC).", "a crystal's one-shot HSE06 single point in VASP, after one in r²SCAN+rVV10 (12 atoms): 135 s on 8 vCPUs (AMD EPYC)."]}